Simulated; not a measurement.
{"material": "amorphous SiO₂/largely crystalline HfO₂ with an oxide layer of 50% Ho and 50% Lu", "family": "dipole layers between amorphous silica and largely crystalline hafnia", "design": {"dopant": "Lu", "codopant": "Ho", "share": 50}, "added_cations_1e14_per_cm2": {"Ho": 3.63, "Lu": 3.63}, "method": "Learned potentials made this structure. NEP89 quenched the two films, and PET-MAD relaxed them, and then, with every mass set to 25 u, melted the middle of the stack at 5000 K, held it at 3200 K for 4.5 ps, cooled it to 1400 K in 9 ps and then to 100 K, and relaxed it. r²SCAN in our DFT code at 500 eV (PAW, Γ point, dipole correction) then relaxed it for up to 12 steps, towards 0.12 eV/Å. Atoms tagged 0 stayed where the potentials put them, and those tagged 2 moved as one body. The undoped stacks' and crystalline oxides' values were calculated beforehand in our DFT code, with the same PAW files. A threshold shift is the vacuum step of a blank, which is the same stack with a layer of HfO₂, less this stack's. The learned potential is poor for open 4f shells, so it melted Y in place of Ho, and only the DFT relaxation tells the two apart. There Ho is trivalent, with its 4f electrons held in the core, so their levels are left out of the gap.", "check_against_measurements": "This method missed its check: for six elements, differences between mean shifts were 0.32 V off, where 0.25 was allowed and predicting no change gives 0.44. That supports a large change's direction, and not its size. The other quantities are unchecked. No measured shift was compared for Ho. No measured shift was compared for Lu.", "limits": "There is no silicon channel, gate metal or fixed charge, and the layer was put at the interface by hand. The potentials have no explicit long-range electrostatics. PET-MAD's energies favour large dipoles more than r²SCAN's do, so it probably exaggerates differences between layers. The slab's free faces can set its gap. The melt's height is fixed by an assumed volume for each oxide, which the added thickness mostly repeats.", "note": "This is one small glass. Its step scatters from glass to glass by 0.6 to 1.2 V, depending on the layer, so only the mean of many is a prediction. A state's shares are as our DFT code divides it among the atoms, and another division would give other shares.", "caution": "Some of these results are doubtful; see the notes after them.", "zero_of_the_shifts": "The blank only adds HfO₂ to HfO₂, which should shift nothing, yet its vacuum step lies 0.26 ± 0.05 V from that of the stack with no layer, for an unknown cause. So the zero of these shifts is unsure by about that much, and those from the blank were mostly more negative than the measured ones. This layer's mean shift is negative from the blank and positive from the stack with no layer, so the calculation doesn't show which way it moves a threshold.", "threshold_shift_of_all_cells_V": {"mean": -0.219, "standard_error": 0.072, "cells": 128, "mean_from_the_stack_with_no_layer": 0.046}, "r2SCAN": {"vacuum_step_hafnia_less_silica_eV": -2.363, "slab_gap_eV": 3.724, "highest_filled_state_shares": {"O": 0.84, "Si": 0.02, "Hf": 0.0, "Ho": 0.02, "Lu": 0.13}, "lowest_empty_state_shares": {"O": 0.39, "Si": 0.0, "Hf": 0.6, "Ho": 0.0, "Lu": 0.0}, "threshold_shift_V": 0.719, "largest_force_left_eV_per_angstrom": 0.101, "dopants": {"Ho": {"effective_coordination_number": 5.23, "oxygen_bond_angstrom": 2.226, "share_of_its_oxygens_on_Si": 0.33, "share_of_its_oxygens_on_Hf": 0.61}, "Lu": {"effective_coordination_number": 5.08, "oxygen_bond_angstrom": 2.153, "share_of_its_oxygens_on_Si": 0.5, "share_of_its_oxygens_on_Hf": 0.5}}, "Si_O_Si_bridges": 40, "oxygens_on_one_Si": 16, "O_O_bonds": 0}, "structure_from_the_learned_potentials": {"cell_angstrom": [10.5, 10.5, 29.0], "elements": "O O O O O O Si Si Si O O O Si O Si Si Si Si O O O O O Si O O O Si O O Si O O O Si O O O Si O O Si O O O O O Si Si O Si O O O O O Si O O Si O Si O Si Si Si O O Si O O O O Hf Hf O Hf Hf O O Hf O O O Hf O O O O O O O Hf O Hf O O O O O Hf Hf O O O Hf Hf Hf O Hf O Hf O O O Hf O Hf O O O O O Hf O O O O O Hf O O Hf O Hf O O O Hf O O Hf Hf O O O Ho O O Ho Lu O O Lu O O Lu Ho O O Lu O Ho O", "tags": "11001100000011010001100001110101101101101100000100001011100001010101011112222112122221212122212121222122211211112112121221211112221211111111221211111111111111111111", "positions_angstrom": [[0.29, 5.948, 12.483], [3.777, 5.254, 10.834], [2.245, 6.961, 5.905], [9.739, 0.756, 5.118], [0.917, 1.279, 11.066], [4.357, 0.026, 10.115], [4.377, 3.445, 6.686], [8.325, 4.834, 6.467], [2.793, 5.748, 6.833], [3.972, 4.904, 6.054], [1.731, 2.239, 8.757], [9.006, 8.667, 5.446], [6.654, 2.652, 13.074], [5.154, 9.671, 15.515], [6.05, 4.673, 8.695], [7.64, 6.95, 16.213], [5.438, 9.182, 6.523], [8.047, 7.608, 6.243], [8.058, 1.578, 6.889], [7.375, 3.415, 14.312], [3.822, 7.867, 10.35], [2.16, 9.079, 7.656], [0.265, 2.458, 6.695], [9.608, 6.411, 8.478], [4.755, 3.789, 8.247], [7.063, 3.851, 9.707], [0.168, 9.568, 18.394], [0.87, 10.144, 11.222], [3.973, 8.956, 5.847], [9.472, 2.485, 9.752], [6.451, 1.424, 6.767], [7.008, 10.157, 10.066], [3.315, 4.61, 13.47], [10.213, 9.863, 7.326], [10.28, 5.076, 11.229], [0.86, 3.984, 10.643], [1.187, 9.284, 5.248], [5.627, 6.101, 9.286], [4.471, 4.844, 12.338], [9.506, 5.06, 7.579], [9.681, 6.078, 10.055], [5.515, 0.038, 19.026], [5.422, 9.258, 8.166], [1.712, 4.614, 7.305], [3.032, 2.526, 6.573], [6.487, 8.022, 6.116], [5.645, 2.652, 6.055], [4.065, 6.422, 9.671], [9.346, 2.083, 6.029], [3.34, 6.514, 8.146], [2.411, 8.58, 6.12], [6.914, 4.845, 7.314], [7.553, 2.164, 11.721], [8.411, 7.38, 7.852], [0.569, 9.521, 9.754], [10.227, 9.64, 12.225], [0.631, 2.476, 10.023], [0.404, 7.352, 8.249], [8.251, 6.157, 5.53], [1.647, 2.975, 7.327], [6.047, 0.08, 5.963], [3.856, 9.323, 11.101], [5.942, 1.275, 8.3], [8.235, 3.173, 10.605], [10.173, 9.781, 5.704], [5.716, 10.448, 9.199], [8.738, 3.546, 5.545], [5.388, 3.442, 12.418], [0.667, 8.96, 8.269], [5.454, 6.052, 12.685], [2.368, 9.645, 11.66], [5.394, 4.791, 16.531], [5.467, 1.587, 19.494], [2.004, 4.463, 22.349], [9.001, 4.457, 22.355], [0.252, 0.322, 22.058], [0.257, 7.047, 23.451], [7.401, 8.169, 19.724], [5.591, 9.496, 20.292], [7.255, 5.572, 22.07], [9.031, 0.442, 18.338], [7.255, 0.323, 22.064], [5.506, 5.903, 23.882], [0.236, 3.044, 21.866], [3.753, 1.794, 23.45], [8.978, 4.192, 20.199], [2.002, 0.654, 23.868], [5.578, 2.228, 16.114], [5.501, 3.091, 23.835], [2.1, 9.446, 20.097], [2.012, 8.347, 23.814], [3.771, 8.296, 21.862], [0.248, 1.795, 23.45], [5.403, 4.134, 20.162], [3.762, 7.049, 23.45], [0.281, 4.27, 18.273], [9.008, 8.344, 23.828], [7.833, 2.197, 17.657], [2.008, 5.907, 23.874], [1.996, 3.094, 23.816], [5.507, 9.709, 22.346], [0.297, 8.083, 19.748], [9.004, 0.649, 23.875], [3.757, 0.323, 22.056], [5.512, 8.345, 23.825], [7.036, 3.655, 16.292], [3.86, 8.511, 16.323], [5.507, 4.458, 22.358], [5.588, 7.026, 19.799], [7.329, 2.952, 19.702], [1.977, 4.181, 20.178], [5.327, 5.482, 18.485], [5.499, 0.648, 23.873], [6.883, 10.101, 18.262], [7.124, 4.521, 18.406], [7.251, 1.795, 23.457], [2.058, 6.925, 19.809], [9.003, 9.708, 22.348], [3.631, 4.391, 18.318], [9.01, 5.901, 23.879], [3.761, 3.044, 21.869], [8.869, 9.546, 20.105], [3.759, 5.571, 22.065], [1.969, 0.341, 18.402], [0.75, 7.794, 14.538], [0.303, 6.954, 17.914], [8.213, 5.401, 16.285], [8.995, 3.092, 23.833], [7.249, 3.042, 21.872], [2.005, 9.713, 22.342], [3.539, 7.481, 14.722], [0.254, 5.57, 22.064], [3.731, 8.118, 19.745], [1.997, 1.619, 20.091], [0.249, 2.853, 19.758], [4.146, 9.847, 18.402], [2.185, 9.563, 16.714], [9.053, 7.001, 20.01], [3.576, 2.859, 19.715], [3.836, 7.08, 17.907], [0.251, 8.294, 21.865], [7.26, 7.049, 23.457], [1.834, 5.516, 18.198], [7.261, 8.293, 21.867], [2.126, 5.134, 16.224], [6.149, 7.229, 15.757], [6.795, 0.434, 15.754], [8.928, 1.72, 19.973], [8.932, 10.371, 16.419], [3.733, 3.424, 16.184], [6.967, 10.247, 12.084], [7.517, 8.575, 13.136], [6.424, 1.133, 13.645], [5.576, 7.778, 13.734], [3.126, 1.94, 17.819], [7.655, 7.313, 17.861], [9.067, 5.55, 18.412], [9.591, 7.802, 13.176], [4.974, 9.294, 12.276], [8.924, 4.257, 11.608], [1.994, 6.095, 14.277], [8.77, 7.735, 15.398], [0.024, 8.717, 16.292], [0.294, 1.524, 18.158]]}, "structure_after_r2SCAN": {"cell_angstrom": [10.5, 10.5, 29.0], "elements": "O O O O O O Si Si Si O O O Si O Si Si Si Si O O O O O Si O O O Si O O Si O O O Si O O O Si O O Si O O O O O Si Si O Si O O O O O Si O O Si O Si O Si Si Si O O Si O O O O Hf Hf O Hf Hf O O Hf O O O Hf O O O O O O O Hf O Hf O O O O O Hf Hf O O O Hf Hf Hf O Hf O Hf O O O Hf O Hf O O O O O Hf O O O O O Hf O O Hf O Hf O O O Hf O O Hf Hf O O O Ho O O Ho Lu O O Lu O O Lu Ho O O Lu O Ho O", "tags": "11001100000011010001100001110101101101101100000100001011100001010101011112222112122221212122212121222122211211112112121221211112221211111111221211111111111111111111", "positions_angstrom": [[0.304, 5.98, 12.388], [3.634, 5.253, 10.806], [2.245, 6.961, 5.905], [9.739, 0.756, 5.118], [0.886, 1.316, 11.072], [4.252, 0.046, 10.018], [4.377, 3.445, 6.686], [8.325, 4.834, 6.467], [2.793, 5.748, 6.833], [3.972, 4.904, 6.054], [1.731, 2.239, 8.757], [9.006, 8.667, 5.446], [6.565, 2.665, 12.852], [4.996, 10.022, 15.353], [6.05, 4.673, 8.695], [7.533, 7.382, 15.863], [5.438, 9.182, 6.523], [8.047, 7.608, 6.243], [8.058, 1.578, 6.889], [7.284, 3.555, 14.002], [3.778, 7.861, 10.384], [2.16, 9.079, 7.656], [0.265, 2.458, 6.695], [9.608, 6.411, 8.478], [4.755, 3.789, 8.247], [7.098, 3.89, 9.677], [-0.005, 9.988, 18.013], [0.827, 10.184, 11.202], [3.973, 8.956, 5.847], [9.496, 2.499, 9.667], [6.451, 1.424, 6.767], [6.952, 10.17, 10.029], [3.268, 4.565, 13.461], [10.213, 9.863, 7.326], [10.287, 5.069, 11.168], [0.878, 4.001, 10.592], [1.187, 9.284, 5.248], [5.593, 6.071, 9.342], [4.368, 4.747, 12.242], [9.506, 5.06, 7.579], [9.653, 6.098, 10.054], [5.299, 0.455, 18.658], [5.422, 9.258, 8.166], [1.712, 4.614, 7.305], [3.032, 2.526, 6.573], [6.487, 8.022, 6.116], [5.645, 2.652, 6.055], [4.025, 6.425, 9.668], [9.346, 2.083, 6.029], [3.34, 6.514, 8.146], [2.411, 8.58, 6.12], [6.914, 4.845, 7.314], [7.535, 2.164, 11.576], [8.411, 7.38, 7.852], [0.546, 9.536, 9.747], [10.127, 9.707, 12.166], [0.639, 2.488, 9.991], [0.404, 7.352, 8.249], [8.251, 6.157, 5.53], [1.647, 2.975, 7.327], [6.047, 0.08, 5.963], [3.805, 9.371, 11.052], [5.942, 1.275, 8.3], [8.268, 3.179, 10.523], [10.173, 9.781, 5.704], [5.655, 10.464, 9.178], [8.738, 3.546, 5.545], [5.226, 3.324, 12.199], [0.667, 8.96, 8.269], [5.424, 5.879, 12.6], [2.317, 9.671, 11.65], [5.208, 5.163, 16.093], [5.259, 2.005, 19.12], [1.814, 4.895, 21.943], [8.811, 4.889, 21.949], [0.062, 0.754, 21.652], [0.067, 7.479, 23.044], [7.233, 8.599, 19.322], [5.387, 9.912, 19.91], [7.065, 6.004, 21.664], [8.877, 0.857, 17.982], [7.065, 0.755, 21.658], [5.316, 6.335, 23.476], [0.046, 3.475, 21.46], [3.563, 2.226, 23.044], [8.784, 4.63, 19.798], [1.812, 1.086, 23.461], [5.41, 2.627, 15.762], [5.31, 3.523, 23.429], [1.907, 9.87, 19.704], [1.822, 8.779, 23.408], [3.581, 8.728, 21.456], [0.058, 2.227, 23.043], [5.229, 4.569, 19.75], [3.572, 7.481, 23.044], [0.102, 4.685, 17.88], [8.818, 8.776, 23.421], [7.628, 2.608, 17.298], [1.818, 6.339, 23.467], [1.805, 3.525, 23.41], [5.317, 10.14, 21.94], [0.124, 8.499, 19.355], [8.814, 1.081, 23.469], [3.566, 0.755, 21.65], [5.322, 8.777, 23.419], [6.868, 4.035, 15.907], [3.605, 8.881, 15.878], [5.316, 4.89, 21.952], [5.428, 7.48, 19.294], [7.14, 3.397, 19.295], [1.794, 4.616, 19.773], [5.13, 5.91, 18.004], [5.308, 1.08, 23.467], [6.683, 10.534, 17.918], [6.942, 4.968, 17.988], [7.061, 2.227, 23.051], [1.884, 7.349, 19.452], [8.813, 10.14, 21.942], [3.464, 4.81, 17.923], [8.82, 6.333, 23.473], [3.571, 3.476, 21.463], [8.696, 9.978, 19.724], [3.569, 6.003, 21.659], [1.793, 0.766, 17.993], [0.632, 7.923, 14.373], [0.15, 7.384, 17.538], [8.073, 5.82, 15.881], [8.804, 3.524, 23.427], [7.059, 3.474, 21.466], [1.815, 10.144, 21.936], [3.457, 7.76, 14.294], [0.063, 6.001, 21.658], [3.541, 8.544, 19.34], [1.815, 2.049, 19.694], [0.068, 3.271, 19.354], [3.922, 10.284, 18.046], [1.967, 10.002, 16.285], [8.876, 7.428, 19.651], [3.403, 3.28, 19.297], [3.581, 7.496, 17.493], [0.061, 8.726, 21.458], [7.069, 7.48, 23.051], [1.671, 5.922, 17.832], [7.071, 8.725, 21.461], [1.982, 5.482, 15.892], [6.002, 7.562, 15.511], [6.599, 0.811, 15.597], [8.744, 2.162, 19.593], [8.745, 10.762, 16.089], [3.56, 3.797, 15.724], [7.074, 10.218, 12.005], [7.447, 8.313, 12.679], [6.386, 1.172, 13.472], [5.515, 7.717, 13.417], [2.939, 2.358, 17.423], [7.651, 7.826, 17.464], [8.908, 5.978, 18.031], [9.509, 7.804, 12.954], [4.965, 9.396, 12.18], [8.968, 4.218, 11.569], [1.925, 6.328, 13.958], [8.604, 8.2, 15.012], [-0.144, 9.12, 15.939], [0.108, 1.95, 17.764]]}, "notes_on_the_results": {"known_limit": "Where our DFT code holds a lanthanide's 4f shell in the core, it uses pslibrary's PAW files with an added f projector. That projector was set by agreement with VASP, so a repeat in VASP isn't wholly independent. "}, "run_times": ["melt and quench of 2 cells with the learned potential PET-MAD, 64 runs (164 atoms): 3,390 to 8,119 s each on 4 vCPUs (AMD EPYC).", "r²SCAN relaxation in our DFT code, 128 runs (164 atoms): 139 to 1,400 s each on 16 vCPUs (AMD EPYC, Intel Xeon).", "HSE06 single point in our DFT code, 4 runs (164 atoms): 642 to 1,086 s each on 16 vCPUs (AMD EPYC, Intel Xeon)."]}